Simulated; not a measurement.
{"formula": "Ba2AmB6O12", "space_group": "R-3", "property": "band gap", "method": {"name": "HSE06, without phonons or spin–orbit coupling", "program": "our DFT code", "known_error": "We have no test on such magnets, and in our tests on four magnetic dioxides of actinides HSE06 missed the measured gap by 0.3 eV on average."}, "notes": ["The least direct gap is taken within one spin.", "With americium this gap may depend on the code: in our one test, of its diiodide, VASP's was 0.4 eV narrower than our DFT code's.", "HSE06 with spin–orbit coupling isn't set up here for magnets.", "Spin–orbit coupling, which is left out, splits a partly filled f shell, and may change this gap markedly.", "Coordinates of k are in the reciprocal axes of the conventional cell.", "The remaining notes are on the crystal's structure and ground state.", "Nearly all the compounds of Am from which the hull is built are copies of like elements' compounds, so a missing competing phase is likelier than usual.", "A partly filled 5f shell has several states in r²SCAN, and a calculation can end in one that is up to 0.1 eV per atom above the lowest, with another gap and another ranking of the magnetic orders. In our tests against measurement, r²SCAN bound trivalent americium too weakly, by about 0.8 eV for each Am atom, and tetravalent by 0.4. So it can make americium divalent where it really isn't.", "The ground state's moments on americium are the spins alone, without the orbital moments that spin–orbit coupling brings. In trivalent americium, the usual kind, the orbital moment cancels the spin, so americium may really have no moment.", "r²SCAN puts the filled 5f levels of americium too high and the empty ones too low, so the real gap may be much wider than r²SCAN's, as it was by 1.5 to 2 eV in our tests of three dioxides.", "r²SCAN can choose the wrong magnetic order, or give one to a crystal that really has none."], "caution": "The crystal's structure or ground state is in some doubt; see the notes after the results.", "structure": {"cell": {"a": 7.223, "c": 18.6}, "sites": [["Ba", "6c", 0, 0, 0.2041], ["Am", "3a", 0, 0, 0], ["B", "18f", 0.0401, 0.2141, 0.5802], ["O", "18f", -0.0051, 0.7391, 0.0915], ["O", "18f", 0.0385, 0.2075, 0.4177]], "relaxed_in": "r²SCAN", "starting_structure": "a guess, made by putting other elements into another crystal's structure, with its cell estimated from like compounds, by learned potentials and a fit to DFT's volumes"}, "values": {"band_gap_eV": 1.39, "gap_type": "indirect", "valence_top_at": "zone-boundary point k = (0.5, 0, 0.5)", "conduction_bottom_at": "Γ", "least_direct_gap_eV": 1.45, "least_direct_gap_at": "Γ", "band_gap_with_spin_orbit_eV": null}, "ground_state": {"method": "r²SCAN", "program": "our DFT code", "energy_above_hull_meV_per_atom": 29, "band_gap_eV": 0.13, "band_gap_with_spin_orbit_eV": 0.0, "magnetic_order": "ferromagnetic", "kind_of_order_is_decided_in_this_method": false}, "notes_on_the_results": {"notes": ["Both edges belong to the majority spin.", "The remaining notes are on the crystal's structure and ground state.", "The magnetic order is undecided, since the lowest states are too close to rank with confidence. The spins lie 7.2 Å or more apart and hardly couple, so they would be paramagnetic at all but the lowest temperatures.", "The gap depends on the order: in r²SCAN and on the same k-points, another state, with opposed spins and no net moment, has a gap that is 0.08 eV wider."]}, "run_times": {"this_property": ["Our DFT code, HSE06 single point with band energies (21 atoms, 3×3×3 k-mesh, bands at 3 k-points, spin-polarised): 5.0 min on 16 vCPUs (Intel Xeon).", "Our DFT code, PBEsol+U single point (21 atoms, 2×2×2 k-mesh, spin-polarised): 19 s on 4 vCPUs (Intel Xeon).", "Our DFT code, HSE06 single point (21 atoms, 3×3×3 k-mesh, spin-polarised): 2.1 min on 16 vCPUs (Intel Xeon).", "Together these used 1.9 vCPU-hours."]}}